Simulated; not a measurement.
{"molecule": "MoI", "what": "The cross section and rate for the ionisation of molybdenum monoiodide by electrons, with its polarisability, in the gas", "formula": "IMo", "about": "Each species is calculated as one molecule in vacuum, in its lowest form found. Molecules are chosen to fill series, and some have never been made.", "series": ["The ions of MI, in the gas", "The ions of MoX, in the gas", "The ions of MoOₙI, in the gas", "The ions of MoClₙI, in the gas", "The ions of MoIₙ, in the gas"], "method": {"structure": "The lowest form found of the neutral, a sextet, from starts that the learned potential OrbMol-v2 proposed. It was relaxed in ωB97X-D3(BJ), in PySCF.", "cross_section": "The binary-encounter-Bethe (BEB) model of Kim and Rudd (Phys. Rev. A 50, 3954), a formula with no fitted constant, on the binding and kinetic energies of Hartree–Fock orbitals from PySCF 2.15.1. Those are in def2-TZVP. The level with the largest share (90%) of the orbital that ωB97X-D3(BJ)'s ion lacks is moved to ωB97M-V's vertical ionisation energy, as is any that lies above that, and the others keep Hartree–Fock's energies, which are often too deep. The rates depend strongly on those levels, so they're rougher than the peak. It's the total over all the ions that a collision gives, but leaves out excitation followed by autoionisation. Orbitals of like energies are listed together. Atoms beyond Ne have that basis uncontracted, and SBKJC core potentials, after Huo and Kim (Chem. Phys. Lett. 319, 576). Ionisation from those cores is left out.", "on_G₀W₀'s_levels": "The same sum, on ωB97X-D3(BJ)'s orbitals in that basis, with their binding energies from PySCF's G₀W₀ (density-fitted, by analytic continuation), and with no level moved. Each estimates a band of the photoelectron spectrum, without spin–orbit coupling, though beyond about 20 eV a real band often breaks up into satellites. Levels that DFT puts deeper than 40 eV only keep DFT's energies, and are marked so. A level's make-up is Löwdin's, in the free atoms' orbitals. Each spin has levels of its own, which only roughly stand for the ion's multiplets.", "dipole_and_polarisability": "ωB97M-V without its VV10 term, in PySCF, with all electrons in x2c-TZVPPall and diffuse functions. The polarisability is the electronic part alone, from the dipole in small static fields."}, "checks_against_measurements": ["On 1 measured peak cross section of a transition metal's compound, BEB on Hartree–Fock's levels is off by 0.30 Å² (2.0%), but that is too few to judge. BEB on G₀W₀'s levels is off by 9.7%.", "The rates, and the cross sections away from the peak, aren't checked.", "On 23 measured first photoelectron bands of transition metals' compounds (mostly closed shells), G₀W₀ is off by a mean of 0.25 eV (2.6%) and at most 0.7 eV, which passes the limit of 5% that was set beforehand. Their deeper levels aren't checked.", "On 16 measured polarisabilities (of hydrides, halides, three metallocenes and OsO4), ωB97M-V is off by a mean of 0.31 Å³ (3.6%), which passes the limit of 6% that was set beforehand, as do its trends. It had no case like this one, so this counts as unchecked."], "vertical_ionisation_energy_eV": {"ωB97M-V": 7.86, "PBE0-D3(BJ)": 7.96, "r²SCAN-D4": 8.08, "B2GP-PLYP-D3(BJ)": 7.86, "CCSD(T)": 7.96}, "Hartree–Fock_orbitals_[binding_eV,kinetic_eV,electrons]": [[8.5, 23.0, 2], [8.6, 25.3, 1, "moved to the ionisation energy"], [9.2, 12.6, 2], [10.3, 15.4, 1], [10.6, 51.5, 2], [11.1, 29.7, 1], [11.3, 41.5, 2], [22.7, 10.9, 2], [44.9, 50.7, 3], [53.0, 49.0, 3], [77.1, 33.0, 1], [83.1, 32.0, 1]], "BEB_cross_section_Å²": {"8 eV": 0.0184, "10 eV": 0.849, "12 eV": 2.46, "15 eV": 4.87, "20 eV": 7.67, "30 eV": 10.5, "50 eV": 11.9, "70 eV": 11.7, "100 eV": 10.8, "200 eV": 7.99, "500 eV": 4.49, "1000 eV": 2.67}, "its_peak": {"eV": 54, "Å²": 11.9}, "BEB_rate_coefficient_for_Maxwellian_electrons_m³_per_s": {"kT = 2 eV": {"value": 1.1e-15, "with_the_methods'_highest_and_lowest_ionisation_energies": [1.1e-15, 1.1e-15]}, "kT = 3 eV": {"value": 6.7e-15, "with_the_methods'_highest_and_lowest_ionisation_energies": [6.6e-15, 6.7e-15]}, "kT = 5 eV": {"value": 3.2e-14, "with_the_methods'_highest_and_lowest_ionisation_energies": [3.1e-14, 3.2e-14]}, "kT = 10 eV": {"value": 1.2e-13, "with_the_methods'_highest_and_lowest_ionisation_energies": [1.2e-13, 1.2e-13]}}, "on_G₀W₀'s_levels": {"G₀W₀_levels_[binding_eV,kinetic_eV,electrons,make-up]": [[8.0, 35.4, 2, "50% I 5p, 48% Mo 4d"], [8.2, 30.7, 1, "48% Mo 4d, 37% Mo 5s"], [8.9, 51.0, 2, "99% Mo 4d"], [9.1, 13.1, 2, "94% I 5p"], [10.0, 16.5, 1, "84% I 5p"], [10.0, 28.4, 2, "51% Mo 4d, 49% I 5p"], [10.5, 23.5, 1, "66% I 5p, 28% Mo 4d"], [19.8, 11.1, 2, "92% I 5s"], [42.2, 50.4, 3, "100% Mo 4p", "DFT's"], [45.9, 49.7, 3, "100% Mo 4p", "DFT's"], [69.7, 33.1, 1, "100% Mo 4s", "DFT's"], [72.6, 32.8, 1, "100% Mo 4s", "DFT's"]], "BEB_cross_section_Å²": {"8 eV": 0.00601, "10 eV": 1.02, "12 eV": 3.02, "15 eV": 5.61, "20 eV": 8.56, "30 eV": 11.7, "50 eV": 13.1, "70 eV": 12.9, "100 eV": 11.9, "200 eV": 8.78, "500 eV": 4.92, "1000 eV": 2.92}, "its_peak": {"eV": 54, "Å²": 13.2}, "BEB_rate_coefficient_for_Maxwellian_electrons_m³_per_s": {"kT = 2 eV": 1.4e-15, "kT = 3 eV": 7.9e-15, "kT = 5 eV": 3.6e-14, "kT = 10 eV": 1.3e-13}, "agreement": "Its first level, at 7.97 eV, is 1% below ωB97M-V's vertical ionisation energy without its spin–orbit shift. Its peak is 10% above that on Hartree–Fock's levels, and its rate at kT = 3 eV is 17% above theirs."}, "in_ωB97M-V": {"dipole_moment_D": 5.25, "mean_polarisability_Å³": 13.1}, "atoms_in_ωB97X-D3(BJ)_Å": "Mo 0.000 0.000 0.000; I -2.588 -0.138 -0.253", "notes_on_the_results": {"doubts": ["The spin–orbit shift, which is only rough for a transition metal's ions, is 0.22 eV for the vertical ionisation energy."]}, "run_times": ["ωB97X-D3(BJ) relaxations of a neutral species, with its vibrations, and its single points in four functionals and with spin–orbit coupling, and its ions at that structure, its Hartree–Fock orbitals and its dipole in small fields, in PySCF (2 atoms): 289 s on 4 vCPUs (Intel Xeon).", "ωB97X-D3(BJ) single points of a neutral and its cation, with the neutral's Hartree–Fock orbitals and G0W0 levels, in PySCF (2 atoms): 46 s on 4 vCPUs (Intel Xeon)."]}